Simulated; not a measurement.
{"formula": "La2Ti2O7", "space_group": "P2_1", "property": "the electronic and static permittivities, Born charges and optical vibrations at Γ", "method": {"name": "the dielectric response, starting from the crystal as relaxed in B3LYP", "program": "our DFT code", "run_in": "B3LYP", "by_quantity": ["birefringence: B3LYP, of the electrons alone, at long wavelengths; in size", "refractive index: B3LYP, of the electrons alone, at long wavelengths"], "in_general": "Perturbation theory gives the electronic permittivity and, except in most magnets, the Born charges. Where it can't take the ground state's functional, another stands in. Harmonic vibrations give the ions' part. Against measurements, r²SCAN's electronic permittivity was typically 5% off (HSE06's 2%), at worst 31% high or 66% low, and the top frequency 3%. Across 120 crystals, r²SCAN's static permittivity was typically 4% off below 20, and 21% above. Our DFT code gives the electrons' response and force constants. A repeat uses VASP. Our own scripts take slopes where runs give only forces or Berry phases, impose symmetry and sum rules, find the modes, and apply Gonze and Lee's formulas.", "caveats": ["Our DFT code calculated the response to a field and the vibrations at Γ by perturbation theory in B3LYP, for the relaxed crystal. The force constants come from a coarser k-mesh than usual, and are corrected by the change that r²SCAN shows between the two. The field's k-mesh was a little too coarse. So the response is corrected by two thirds of the change that r²SCAN shows from that mesh to a converged one, since HSE06's electronic permittivity changed by about that share in our tests.", "Those differ slightly, which adds to the error of any difference between the runs, and can by itself fail a check."]}, "values": {"electronic_permittivity": 4.62, "static_permittivity": 52.7, "refractive_index": 2.151, "birefringence": 0.094, "lowest_optical_vibration_at_Γ_in_cm⁻¹": 39, "highest_vibration_at_Γ_without_the_longitudinal_shift_in_cm⁻¹": 810, "highest_vibration_at_Γ_with_the_longitudinal_shift_in_cm⁻¹": 845}, "structure": {"cell": {"a": 7.766, "b": 5.668, "c": 13.301, "beta": 98.4}, "sites": [["La", "2a", 0.1481, -0.034, 0.0787], ["La", "2a", 0.2279, 0.584, 0.4066], ["La", "2a", 0.2799, 0.0891, 0.6161], ["La", "2a", 0.3499, 0.5, 0.886], ["Ti", "2a", 0.0333, 0.5752, 0.6216], ["Ti", "2a", 0.0745, 0.0222, 0.8223], ["Ti", "2a", 0.4154, 0.5166, 0.174], ["Ti", "2a", 0.4726, 0.077, 0.377], ["O", "2a", 0.0395, 0.3323, 0.5214], ["O", "2a", 0.0281, 0.8915, 0.6845], ["O", "2a", 0.0846, 0.7656, 0.9031], ["O", "2a", 0.1067, 0.3889, 0.7269], ["O", "2a", 0.1206, 0.2408, 0.9295], ["O", "2a", 0.1737, 0.6119, 0.1934], ["O", "2a", 0.2228, 0.0402, 0.3912], ["O", "2a", 0.273, 0.6657, 0.5922], ["O", "2a", 0.3271, 0.0171, 0.8068], ["O", "2a", 0.3847, 0.2476, 0.1083], ["O", "2a", 0.4032, 0.7294, 0.0623], ["O", "2a", 0.4366, 0.3936, 0.3164], ["O", "2a", 0.4718, 0.3323, 0.5225], ["O", "2a", 0.4937, 0.8914, 0.2716]], "relaxed_in": "B3LYP", "starting_structure": "a measured one from the Crystallography Open Database"}, "notes_on_the_results": {"notes": ["Our DFT code calculated the response to a field and the vibrations at Γ by perturbation theory in B3LYP, for the relaxed crystal. The force constants come from a coarser k-mesh than usual, and are corrected by the change that r²SCAN shows between the two. The field's k-mesh was a little too coarse. So the response is corrected by two thirds of the change that r²SCAN shows from that mesh to a converged one, since HSE06's electronic permittivity changed by about that share in our tests. Uncorrected, its mean is 4.60.", "Electronic permittivity ε∞, with the ions held: 4.68 along b, and from 4.40 to 4.80 in the plane of a and c, with a mean of 4.62. Well below the gap and above the vibrations, the mean gives a refractive index of 2.151, and the birefringence is 0.094.", "Born charges in e, as means over directions, with their range over an element's sites: La +4.03 to +4.43, Ti +5.14 to +5.33, O −2.92 to −2.40.", "Static permittivity, with the ions free and the cell held: 43.9 along b, and from 29.4 to 84.8 in the plane of a and c, with a mean of 52.7. Of the 48.1 that the ions add to the mean, 5.81 comes from the vibration at 72 cm⁻¹ (kinetic energy 55% La, 33% Ti and 13% O), 4.98 from that at 39 cm⁻¹ (77% La and 14% O) and 4.49 from that at 177 cm⁻¹ (46% La and 44% O). The polar vibrations' mean frequency, weighted by what each adds and taken over inverse squares, is 84 cm⁻¹.", "Optical vibrations at Γ, without the longitudinal shift, run from 39 to 810 cm⁻¹, and number 129. The lowest one's kinetic energy is 77% La and 14% O, and the highest one's 79% O and 20% Ti. With the field that a long polar wave brings, the highest frequency in any direction is 845 cm⁻¹."]}, "run_times": {"this_calculation": ["Our DFT code, B3LYP DFPT Γ-point phonons with their ground state (44 atoms, 9 k-points): 5.8 h on 32 vCPUs (Intel Xeon).", "Our DFT code, r²SCAN DFPT Γ-point phonons with their ground state, 2 runs (44 atoms): 3.1 min (9 k-points) and 6.0 min (18 k-points) on 16 vCPUs (Intel Xeon).", "Our DFT code, B3LYP single point (44 atoms, 6 k-points): 36 s on 16 vCPUs (AMD EPYC).", "Our DFT code, B3LYP DFPT permittivity and Born charges with their ground state (44 atoms, 6 k-points): 15 min on 32 vCPUs (AMD EPYC).", "Our DFT code, r²SCAN DFPT permittivity and Born charges with their ground state (44 atoms, 6 k-points): 2.4 min on 16 vCPUs (AMD EPYC).", "Our DFT code, r²SCAN DFPT permittivity and Born charges with their ground state (44 atoms, 18 k-points, further k-points of its own for the field's response): 62 s on 16 vCPUs (Intel Xeon).", "Together these used 198 vCPU-hours."]}}